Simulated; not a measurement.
{"formula": "Na6U2Mo4O21", "space_group": "P-1", "property": "Bader charges", "method": {"name": "r²SCAN, with Bader's analysis of the density", "program": "our DFT code", "known_error": "In our tests on over 100 crystals, our DFT code's and VASP's mean charges of an element differed by 0.01 e in the median, and by about 0.3 e at most, in perchlorates, where our DFT code's match a calculation with all the electrons."}, "notes": ["Sites are numbered by element in the order of the structure's list, and are given only where an element's atoms differ by 0.05 e or more.", "A Bader charge is not an oxidation state: in a salt it's usually smaller, and in an alloy it also counts how the atoms share the space.", "Our own script averages the atoms' charges, and gives any maximum of the density on a bond between two like atoms of a non-metal or metalloid to those atoms.", "The values leave out spin–orbit coupling.", "The remaining notes are on the crystal's structure and ground state.", "Where empty 5f levels set the gap, that in r²SCAN can be far narrower than a hybrid functional's, and we haven't tested it against measurement.", "With spin–orbit coupling a gap in r²SCAN is usually too narrow, so it needn't be nearer the real one than the gap without."], "caution": "The crystal's structure or ground state is in some doubt; see the notes after the results.", "structure": {"cell": {"a": 7.621, "b": 8.133, "c": 8.692, "alpha": 72.58, "beta": 79.51, "gamma": 65.31}, "sites": [["Na", "2i", 0.0473, 0.7589, 0.5096], ["Na", "2i", 0.2703, 0.0928, 0.1534], ["Na", "2i", 0.456, 0.3965, 0.8501], ["U", "2i", 0.2159, 0.9205, 0.8144], ["Mo", "2i", 0.0649, 0.5797, 0.1444], ["Mo", "2i", 0.44, 0.2522, 0.5169], ["O", "1a", 0, 0, 0], ["O", "2i", 0.0026, 0.2639, 0.7327], ["O", "2i", 0.0408, 0.9103, 0.7013], ["O", "2i", 0.1488, 0.3559, 0.2732], ["O", "2i", 0.1514, 0.3627, 0.9455], ["O", "2i", 0.2576, 0.6293, 0.0043], ["O", "2i", 0.2723, 0.4603, 0.5539], ["O", "2i", 0.3257, 0.0842, 0.572], ["O", "2i", 0.3855, 0.8169, 0.3461], ["O", "2i", 0.3989, 0.9256, 0.9231], ["O", "2i", 0.4518, 0.6978, 0.6871]], "relaxed_in": "r²SCAN", "starting_structure": "a measured one from the Crystallography Open Database"}, "values": {"mean_charges_e": {"Na": 0.9, "U": 3.06, "Mo": 2.73, "O": -1.07}, "charges_of_unlike_sites_e": {"O1": -1.12, "O2": -1.04, "O3": -1.03, "O4": -1.03, "O5": -1.11, "O6": -1.15, "O7": -0.98, "O8": -1.12, "O9": -1.05, "O10": -1.03, "O11": -1.12}, "mean_basin_volumes_Å3": {"Na": 8.8, "U": 14.2, "Mo": 10.3, "O": 16.4}}, "ground_state": {"method": "r²SCAN", "program": "our DFT code", "energy_above_hull_meV_per_atom": 0, "magnetic_order": "none"}, "notes_on_the_results": {"notes": ["The remaining notes are on the crystal's structure and ground state.", "The ground state's band edges weren't searched for again with spin–orbit coupling, so its gap with that may be too wide."]}, "run_times": {"this_property": ["Our DFT code, r²SCAN single point with Bader charges (33 atoms, 100 k-points): 44 s on 16 vCPUs (AMD EPYC)."]}}